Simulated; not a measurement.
{"formula": "CdSiAsP", "space_group": "I2_12_12_1", "property": "point defect", "of": {"defect": "As on P's site"}, "method": {"name": "r²SCAN supercell at one k-point, searched from several starting structures in PBEsol, corrected for its size, and set against HSE06's band edges", "program": "VASP 6.6.1, with our DFT code for the band edges and the permittivity, and pydefect 0.10.1 for the correction", "known_error": "This sort of defect wasn't checked systematically, but donors' levels deeper than 0.1 eV were 0.4 eV from measured ones on average, and anion vacancies' 0.6 eV; formation energies were 0.5 eV off for Schottky and Frenkel pairs, nearly all in halides, and a like calculation of neutral oxygen vacancies was 0.8 eV off."}, "notes": ["Charges from +2 to −2 were calculated, in a supercell of 48 atoms whose images lie 10.7 Å apart. There, at one mean-value k-point, away from Γ, VASP relaxed 14 defect structures with PBEsol, and then, with r²SCAN, the best at each charge that the defect held. A relaxation stops, often at its first step in the second functional, once it is predicted to gain under 4 meV more in the first or 8 meV in the second, and that gain is counted. One that runs out of steps may have up to 50 meV left. The size correction (after Kumagai and Oba) uses a static permittivity of 12.6 to 13.2 by axis.", "An electron that might trap itself beside it wasn't sought. Only the nearest neighbours are listed, so longer bonds may be left out.", "The remaining notes are on the crystal's structure and ground state.", "The gap in r²SCAN is typically 20 to 30% too narrow, by our tests."], "structure": {"cell": {"a": 5.766, "b": 5.846, "c": 10.705}, "sites": [["Cd", "4c", 0, 0.25, 0.1173], ["Si", "4c", 0, 0.25, 0.6208], ["As", "4a", 0.2884, 0, 0.25], ["P", "4b", 0.25, 0.5485, 0]], "relaxed_in": "r²SCAN", "starting_structure": "a calculated one, made by putting other elements into a structure from the Materials Project or the Crystallography Open Database and relaxing it with the learned potential PET-OMat"}, "values": {"host_band_gap_eV": 1.85, "stable_charges": [0], "transition_levels": [], "formation_energy_with_fermi_level_at_valence_band_top_eV": {"+2": 0.68, "0": 0.03}, "formation_energy_with_fermi_level_in_mid_gap_eV": 0.03, "growth_for_these_energies": {"favours_the_defect": "most", "chemical_potentials_from_elements_at_0_K_eV": {"As": 0.0, "P": -0.17}, "in_equilibrium_with": ["the phases into which the crystal would decompose, in its place", "solid CdSiAs₂ from the Materials Project"]}}, "ground_state": {"method": "r²SCAN", "program": "our DFT code", "energy_above_hull_meV_per_atom": 6, "magnetic_order": "none"}, "notes_on_the_results": {"notes": ["Aligned by the mean electrostatic potential, HSE06's valence-band top lies 0.25 eV below r²SCAN's, and its conduction-band bottom 0.11 eV above r²SCAN's, whose gap is 1.49 eV with the supercell's settings. Unless it is said below, a deep level stays put while those edges move, so its depth changes by that edge's shift.", "The defect is neutral at every Fermi level, with no level in the gap. No positive state was found to be stable in the gap (though the crossing (+2/0) lies only 0.33 eV inside the valence band).", "At a charge of 0, it has 2 Si at 2.35 Å and 2 Cd at 2.66 Å, where P had 2 Si at 2.27 Å and 2 Cd at 2.59 Å.", "At a charge of +2 it or the atoms near it can rearrange, but the best such structure that was found misses being stable by 0.66 eV where it comes nearest: it has 2 Si at 2.36 to 2.44 Å, 1 P at 2.47 Å and 1 Cd at 2.71 Å, where P had 2 Si at 2.27 Å and 2 Cd at 2.59 Å (of which 1 Cd is now 3.48 Å away), and lies 0.6 Å off the site, and one P atom has moved 0.7 Å towards the defect's site.", "These energies put the crystal 6 meV per atom above its competing phases of other formulas, which is within the functional's error, so it is taken as level with them, which narrows the chemical potentials' range or fixes them."]}, "run_times": {"this_property": ["Our DFT code, r²SCAN single point (8 atoms, 72 k-points): 8 s on 4 vCPUs (AMD EPYC).", "Our DFT code, HSE06 single point with band energies (8 atoms, 75 k-points, bands at 5 k-points): 75 s on 16 vCPUs (AMD EPYC).", "Our DFT code, r²SCAN single point with band energies (8 atoms, 5×5×5 k-mesh, bands at 4 k-points): 13 s on 4 vCPUs (AMD EPYC).", "Our DFT code, r²SCAN DFPT Γ-point phonons, permittivity and Born charges with their ground state (8 atoms, 128 k-points, further k-points of its own for the field's response): 43 s on 16 vCPUs (AMD EPYC).", "pydefect, finite-size charge corrections, 14 runs: 1 to 3 s each on 4 vCPUs, summing to 28 s.", "Its runs, timed or not, include those on the perfect crystal, and any on an element, but not those behind its hull of competing phases."]}}